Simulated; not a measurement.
{"formula": "Cu2SiSe2S", "space_group": "Cmc2_1", "property": "Raman spectrum", "method": {"name": "harmonic modes at Γ, from force constants, Born charges and Raman tensors by perturbation theory in r²SCAN, with Placzek's formula for a powder's areas at 532 nm and 300 K, off resonance", "program": "The DFT code, with our own scripts for the modes, their symmetries and their areas", "known_error": "In our tests on 40 insulators, half of 110 measured Raman lines were met within 1.4%, and nine in ten within 7%; the line of largest area was the one that is measured strongest in 8 of 10 crystals (whose spectra we took from memory), and no efficiency was set against a measured one."}, "notes": ["Strongest means of largest area. Widths aren't calculated, and a narrow line may stand taller.", "Only a few kinds of bond are examined in naming a mode's motion, so it may also stretch others.", "Copper's filled 3d levels lie too high in r²SCAN, which often makes the gap far too narrow, so the electrons' response may be several times too large.", "Stability away from Γ wasn't calculated.", "The remaining notes are on the crystal's structure and ground state.", "r²SCAN puts Cu's and Ag's filled d levels too high, so such a compound's gap is typically 0.6 to 1.1 eV too narrow, and can close."], "caution": "Some of these results are doubtful; see the notes after them.", "values": {"lines_allowed_by_symmetry": 33, "strongest_line_cm-1": 283, "strongest_line_percent_of_area": 29, "strongest_line_efficiency_1e-9_per_cm_per_sr": 5900, "total_efficiency_1e-9_per_cm_per_sr": 20000, "lines": [{"frequency_cm-1": 58, "symmetry": "A2", "area_percent_of_strongest": "<1", "kinetic_energy_and_motion": "Cu 60%, Se 33%"}, {"frequency_cm-1": 59, "symmetry": "A1", "area_percent_of_strongest": 5, "kinetic_energy_and_motion": "Cu 57%, Se 38%"}, {"frequency_cm-1": 75, "symmetry": "B1", "area_percent_of_strongest": 5, "kinetic_energy_and_motion": "Cu 64%, Se 36%"}, {"frequency_cm-1": 81, "symmetry": "A2", "area_percent_of_strongest": "<1", "kinetic_energy_and_motion": "Cu 66%, Se 28%"}, {"frequency_cm-1": 82, "symmetry": "B2", "area_percent_of_strongest": "<1", "kinetic_energy_and_motion": "Cu 75%"}, {"frequency_cm-1": 87, "symmetry": "A1", "area_percent_of_strongest": 18, "kinetic_energy_and_motion": "Cu 74%"}, {"frequency_cm-1": 101, "symmetry": "A2", "area_percent_of_strongest": 6, "kinetic_energy_and_motion": "Cu 52%, Se 40%"}, {"frequency_cm-1": 107, "symmetry": "B2", "area_percent_of_strongest": 11, "kinetic_energy_and_motion": "Cu 60%, Se 30%"}, {"frequency_cm-1": 109, "symmetry": "B1", "area_percent_of_strongest": "<1", "kinetic_energy_and_motion": "Cu 66%, Se 26%"}, {"frequency_cm-1": 134, "symmetry": "B1", "area_percent_of_strongest": 2, "kinetic_energy_and_motion": "Cu 73%, Se 21%"}, {"frequency_cm-1": 139, "symmetry": "A2", "area_percent_of_strongest": "<1", "kinetic_energy_and_motion": "Cu 51%, Se 43%"}, {"frequency_cm-1": 156, "symmetry": "B2", "area_percent_of_strongest": 2, "kinetic_energy_and_motion": "Cu 66%, Se 21%"}, {"frequency_cm-1": 157, "symmetry": "A1", "area_percent_of_strongest": 5, "kinetic_energy_and_motion": "Si 35%, Cu 32%, S 28%"}, {"frequency_cm-1": 170, "symmetry": "A1", "area_percent_of_strongest": 15, "kinetic_energy_and_motion": "Cu 51%, Se 40%"}, {"frequency_cm-1": 172, "symmetry": "B1", "area_percent_of_strongest": 2, "kinetic_energy_and_motion": "Se 85%"}, {"frequency_cm-1": 177, "symmetry": "A2", "area_percent_of_strongest": 6, "kinetic_energy_and_motion": "Se 75%, Cu 20%"}, {"frequency_cm-1": 191, "symmetry": "B2", "area_percent_of_strongest": 2, "kinetic_energy_and_motion": "Se 69%, Cu 27%"}, {"frequency_cm-1": 196, "symmetry": "A2", "area_percent_of_strongest": 3, "kinetic_energy_and_motion": "Se 61%, Cu 36%"}, {"frequency_cm-1": 201, "symmetry": "A1", "area_percent_of_strongest": 34, "kinetic_energy_and_motion": "Se 67%, Cu 25%"}, {"frequency_cm-1": 204, "symmetry": "A1", "area_percent_of_strongest": 37, "kinetic_energy_and_motion": "Se 63%, Cu 20%"}, {"frequency_cm-1": 205, "symmetry": "B1", "area_percent_of_strongest": 4, "kinetic_energy_and_motion": "Se 63%, Cu 37%"}, {"frequency_cm-1": 208, "symmetry": "B2", "area_percent_of_strongest": 2, "kinetic_energy_and_motion": "Se 73%, Cu 27%"}, {"frequency_cm-1": 243, "symmetry": "B2", "area_percent_of_strongest": 11, "kinetic_energy_and_motion": "S 47%, Si 28%, Se 17%"}, {"frequency_cm-1": 266, "symmetry": "A2", "area_percent_of_strongest": 12, "kinetic_energy_and_motion": "S 81%, Cu 16%"}, {"frequency_cm-1": 268, "symmetry": "B1", "area_percent_of_strongest": 15, "kinetic_energy_and_motion": "S 80%"}, {"frequency_cm-1": 283, "symmetry": "A1", "area_percent_of_strongest": 100, "kinetic_energy_and_motion": "S 70%, Se 18%"}, {"frequency_cm-1": 291, "symmetry": "B2", "area_percent_of_strongest": 5, "kinetic_energy_and_motion": "S 70%, Se 20%"}, {"frequency_cm-1": 369, "symmetry": "B2", "area_percent_of_strongest": 2, "kinetic_energy_and_motion": "Si 71%, S 20%; stretches Si–S"}, {"frequency_cm-1": 369, "symmetry": "A1", "area_percent_of_strongest": 3, "kinetic_energy_and_motion": "S 51%, Si 46%; stretches Si–S"}, {"frequency_cm-1": 417, "symmetry": "A1", "area_percent_of_strongest": 24, "kinetic_energy_and_motion": "Si 69%, S 22%; stretches Si–S and Si–Se"}, {"frequency_cm-1": 436, "symmetry": "B1", "area_percent_of_strongest": 4, "kinetic_energy_and_motion": "Si 82%, Se 18%; stretches Si–Se"}, {"frequency_cm-1": 440, "symmetry": "A2", "area_percent_of_strongest": "<1", "kinetic_energy_and_motion": "Si 83%, Se 17%; stretches Si–Se"}, {"frequency_cm-1": 441, "symmetry": "B2", "area_percent_of_strongest": 7, "kinetic_energy_and_motion": "Si 63%, S 36%; stretches Si–S"}], "optical_modes_by_where_symmetry_allows_them": {"Raman": "8A2", "Raman and infrared": "9A1 + 7B1 + 9B2"}, "mean_electronic_permittivity": 9.0}, "structure": {"cell": {"a": 11.426, "b": 6.575, "c": 6.225}, "sites": [["Cu", "8b", 0.1508, 0.1731, 0], ["Si", "4a", 0, 0.3394, 0.4855], ["Se", "8b", 0.1636, 0.1768, 0.3826], ["S", "4a", 0, 0.3485, 0.8521]], "relaxed_in": "r²SCAN", "starting_structure": "a calculated one, made by putting other elements into a structure from the Materials Project or the Crystallography Open Database and relaxing it with the learned potential PET-OMat"}, "ground_state": {"method": "r²SCAN", "program": "dft", "energy_above_hull_meV_per_atom": 32, "magnetic_order": "none"}, "notes_on_the_results": {"notes": ["In the vibration at 283 cm⁻¹, with the largest move of an atom taken as 0.1 Å, the first-order changes of length include +0.02 to +0.05 Å for Si–S (2.21 to 2.28 Å long, and changing most at 2.28), +0.04 Å for Si–Se (2.25 Å long) and −0.08 Å for Cu–S (2.27 Å long).", "With a least direct gap of only 1.31 eV in r²SCAN, the Raman strengths are rough, and in our test a gap of 1.2 eV gave ZnO the wrong strongest line. They grow fast as a gap narrows, so any error in the gap shows in them, and a laser of 2.33 eV that is near the real gap, or above it, gives other strengths, by resonance.", "Polar modes are given at their transverse frequencies, with only the Raman area that is scattered within about 15 cm⁻¹ of those. Their longitudinal and oblique waves scatter at other frequencies, up to 464 cm⁻¹, and are left out of the lines, the total and the shares.", "The remaining notes are on the crystal's structure and ground state.", "Another structure of this formula, one from our own calculations in space group Cc, lies 22 meV per atom below the crystal."]}, "run_times": {"this_property": ["r²SCAN DFPT Γ-point phonons, permittivity and Born charges with their ground state (12 atoms, 96 k-points, 392-point k-mesh for the density and further k-points of its own for the field's response): 94 s on 16 vCPUs (AMD EPYC).", "r²SCAN DFPT Raman tensors and χ⁽²⁾ with their ground state (12 atoms, 4×4×4 k-mesh, 576-point k-mesh for the density and further k-points of its own for the field's response): 9.5 min on 16 vCPUs (AMD EPYC).", "Together these used 3.0 vCPU-hours."]}}